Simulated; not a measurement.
{"material": "amorphous Si₄₁B₂₉Ca₁₆Y₁₄ oxide", "family": "silicate glasses and oxynitrides", "design": {"base": "Si", "second": "Y", "second_percent": 14, "third": "B", "third_percent": 29, "fourth": "Ca", "fourth_percent": 16, "nitrogen": 0}, "nominal_atomic_percent": {"B": 11.05, "Ca": 6.1, "O": 61.9, "Si": 15.62, "Y": 5.33}, "method": "One cell of this glass, which learned potentials quenched from the melt and DFT then relaxed. One cell's values scatter about the glass's. Springs kept the hot anions from pairing. So fast a quench leaves more disorder than a real glass has, and the composition may really crystallise or unmix. VASP then calculated the cells in r²SCAN+rVV10 at one k-point, without spin. A cell counts as relaxed if no force is over 0.15 eV/Å. A learned potential proposes how the ions follow a strain or a field, and directions in which it slides are pinned. That can leave one cell's modulus a fifth too high. The moduli are Voigt's averages, an upper bound. Neighbours are counted within 1.32 times the cation's usual distance to its three nearest anions, and their means are over the cations. The mean bond length averages each kind of bond's median. The formation energy is from the elements' crystals and molecules, whose runs had their own cutoff and k-meshes, with no correction. The electrons' responses are plain r²SCAN's. The spectrum is of independent electrons on a finer mesh, with the empty bands raised by HSE06's shift. Tauc's line is fitted where α is 30,000 to 200,000 per cm, and no gap is given where it ends well below the cells' lowest transitions. The index is at 633 nm, from ε∞ in a finite field, with that spectrum's dispersion.", "check_against_measurements": {"summary": "Against measurements on dense films and bulk glasses of oxides and oxynitrides, this method's mean error, and its root-mean-square error in a change, were: density 1% low and 5% (45 cases); Young's modulus 18% low and 21% (29 cases); index 1% high and 3% (34 cases); dielectric constant κ 3% low and 37% (76 cases); Tauc gap 13% low and 23% (31 cases, and 1 with no value). Over amorphous materials of all sorts, they were 1% high and 2% for 50 bond lengths, and 1% high and 13% for 53 coordination numbers. No formation energy or thermal conductivity was compared.", "properties": {"density": {"bar": "met", "least_change_taken_as_resolved": "12%"}, "Young's modulus": {"bar": "missed, with an error in a change of 21% (23% among films), against a bar of 11% and 64% for predicting no change", "least_change_taken_as_resolved": "26%"}, "refractive index": {"bar": "missed, with an error in a change of 4.1% among films, against a bar of 3.5% and 19% for predicting no change", "least_change_taken_as_resolved": "7%"}, "dielectric constant κ": {"bar": "missed, with an error in a change of 37% (45% among films), against a bar of 15% and 90% for predicting no change", "least_change_taken_as_resolved": "57%"}, "Tauc gap": {"bar": "missed, with an error in a change of 23%, against a bar of 9% and 39% for predicting no change", "least_change_taken_as_resolved": "26%"}, "mean bond length": {"bar": "missed, with an error in a change of 2.7% among films, against a bar of 2% and 22% for predicting no change", "least_change_taken_as_resolved": "4%"}, "mean coordination number": {"bar": "missed, with an error in a change of 13% (15% among films), against a bar of 10% and 69% for predicting no change", "least_change_taken_as_resolved": "17%"}}}, "atoms_in_the_cell": {"B": 11, "Ca": 6, "O": 60, "Si": 15, "Y": 5}, "density_g_per_cm3": 2.767, "youngs_modulus_gpa": 71.243, "mean_coordination": 4.432, "mean_bond_length_angstrom": 1.879, "formation_energy_ev_per_atom": -3.055, "static_dielectric_constant": 6.908, "refractive_index": 1.594, "tauc_gap_ev": 6.763, "bulk_modulus_gpa": 49.058, "shear_modulus_gpa": 28.317, "electronic_dielectric_constant": 2.503, "hse06_gap_between_levels_at_gamma_ev": 5.753, "failures": [], "structure_from_the_learned_potential": {"cubic_cell_side_angstrom": 10.946, "positions_angstrom": {"B": [[9.296, 1.459, 10.895], [1.529, 3.456, 3.009], [7.803, 3.312, 4.871], [2.156, 10.534, 10.549], [7.754, 4.605, 6.871], [0.762, 1.963, 5.062], [0.688, 2.845, 7.466], [3.628, 4.328, 1.784], [1.927, 8.217, 9.599], [5.742, 3.252, 2.398], [5.093, 2.345, 7.159]], "Ca": [[4.105, 7.336, 0.897], [7.391, 9.575, 9.916], [7.52, 2.037, 8.516], [10.729, 10.824, 8.809], [10.29, 5.61, 4.239], [9.78, 4.306, 9.599]], "O": [[3.044, 3.766, 2.886], [10.442, 6.257, 10.833], [1.09, 9.157, 4.743], [1.462, 3.011, 4.487], [8.441, 7.284, 4.119], [2.528, 4.618, 9.077], [10.545, 6.583, 6.324], [8.42, 10.749, 8.147], [3.382, 10.247, 0.126], [10.462, 7.412, 2.629], [3.333, 10.12, 4.003], [8.057, 0.86, 0.193], [2.826, 5.567, 6.16], [2.961, 7.761, 8.652], [2.07, 7.753, 10.909], [9.546, 8.873, 10.053], [10.181, 10.295, 6.305], [5.388, 3.13, 8.202], [5.664, 0.74, 10.771], [8.083, 8.792, 2.005], [7.943, 5.925, 6.465], [0.837, 3.225, 10.692], [7.013, 3.898, 5.91], [9.309, 6.576, 8.638], [3.11, 5.292, 1.035], [3.301, 8.038, 5.452], [1.475, 2.179, 8.394], [6.859, 3.126, 10.463], [0.221, 4.086, 7.711], [4.916, 3.861, 1.432], [5.84, 9.341, 3.488], [0.656, 7.703, 8.935], [0.778, 4.628, 2.786], [6.084, 7.004, 2.276], [4.028, 2.405, 6.365], [8.511, 4.169, 4.112], [7.825, 1.944, 4.844], [6.131, 1.368, 6.883], [5.717, 9.269, 0.915], [8.519, 8.382, 6.942], [3.372, 2.549, 10.342], [1.366, 2.29, 2.196], [4.894, 5.927, 4.869], [5.503, 8.853, 9.069], [9.605, 1.848, 9.643], [4.621, 0.366, 2.153], [5.455, 0.744, 4.515], [6.581, 2.25, 1.986], [1.692, 9.737, 9.552], [4.927, 6.408, 9.874], [10.111, 1.619, 1.018], [0.35, 2.085, 6.366], [0.443, 0.791, 4.419], [5.727, 3.738, 3.636], [7.535, 10.458, 5.66], [2.546, 7.775, 2.857], [9.705, 9.716, 3.787], [4.914, 6.933, 7.262], [8.269, 4.046, 7.943], [1.319, 0.604, 0.023]], "Si": [[6.499, 8.545, 2.236], [10.854, 10.244, 4.788], [6.736, 0.896, 5.455], [2.108, 3.146, 9.6], [9.145, 6.902, 7.034], [4.796, 10.657, 0.71], [6.752, 1.835, 0.435], [2.545, 8.697, 4.167], [4.63, 7.569, 8.755], [4.793, 10.585, 3.584], [4.006, 6.695, 5.957], [9.221, 8.298, 3.121], [0.748, 1.95, 0.795], [10.188, 7.448, 9.768], [8.614, 9.973, 6.756]], "Y": [[3.79, 3.896, 4.944], [4.773, 4.206, 9.969], [1.104, 6.466, 1.475], [1.413, 5.98, 7.713], [6.868, 5.788, 4.097]]}}, "structure_relaxed_by_dft": {"cubic_cell_side_angstrom": 10.946, "positions_angstrom": {"B": [[9.315, 1.456, 10.896], [1.532, 3.464, 3.028], [7.779, 3.314, 4.866], [2.154, 10.542, 10.545], [7.734, 4.602, 6.88], [0.761, 1.963, 5.072], [0.68, 2.838, 7.484], [3.633, 4.33, 1.792], [1.927, 8.226, 9.593], [5.749, 3.237, 2.406], [5.082, 2.326, 7.178]], "Ca": [[4.1, 7.342, 0.893], [7.408, 9.567, 9.907], [7.513, 2.023, 8.518], [10.745, 10.852, 8.764], [10.287, 5.603, 4.234], [9.743, 4.307, 9.622]], "O": [[3.049, 3.786, 2.908], [10.448, 6.252, 10.829], [1.086, 9.158, 4.734], [1.458, 3.022, 4.508], [8.437, 7.297, 4.118], [2.538, 4.614, 9.072], [10.545, 6.578, 6.313], [8.426, 10.753, 8.14], [3.394, 10.254, 0.091], [10.459, 7.408, 2.619], [3.331, 10.111, 3.992], [8.074, 0.847, 0.19], [2.834, 5.561, 6.181], [2.971, 7.78, 8.65], [2.07, 7.764, 10.91], [9.553, 8.875, 10.051], [10.176, 10.287, 6.289], [5.396, 3.11, 8.223], [5.679, 0.749, 10.761], [8.085, 8.789, 1.988], [7.939, 5.92, 6.464], [0.85, 3.236, 10.709], [6.99, 3.898, 5.914], [9.32, 6.569, 8.632], [3.121, 5.291, 1.03], [3.286, 8.033, 5.453], [1.469, 2.178, 8.419], [6.898, 3.13, 10.48], [0.203, 4.08, 7.725], [4.917, 3.843, 1.44], [5.846, 9.358, 3.474], [0.662, 7.7, 8.931], [0.774, 4.63, 2.786], [6.081, 7.009, 2.274], [4.01, 2.401, 6.39], [8.496, 4.179, 4.116], [7.808, 1.945, 4.844], [6.12, 1.348, 6.886], [5.716, 9.273, 0.905], [8.518, 8.379, 6.942], [3.386, 2.553, 10.359], [1.382, 2.295, 2.212], [4.892, 5.934, 4.868], [5.512, 8.866, 9.069], [9.618, 1.847, 9.64], [4.609, 0.365, 2.134], [5.442, 0.758, 4.505], [6.588, 2.231, 1.992], [1.671, 9.747, 9.553], [4.925, 6.418, 9.875], [10.121, 1.631, 1.026], [0.349, 2.073, 6.383], [0.439, 0.798, 4.417], [5.733, 3.725, 3.648], [7.525, 10.449, 5.651], [2.55, 7.759, 2.856], [9.704, 9.726, 3.763], [4.922, 6.943, 7.26], [8.244, 4.044, 7.959], [1.327, 0.612, 0.04]], "Si": [[6.5, 8.553, 2.224], [10.852, 10.249, 4.772], [6.725, 0.889, 5.451], [2.119, 3.149, 9.617], [9.143, 6.898, 7.027], [4.8, 10.663, 0.689], [6.775, 1.828, 0.439], [2.539, 8.693, 4.163], [4.637, 7.581, 8.753], [4.786, 10.593, 3.572], [4.004, 6.699, 5.962], [9.222, 8.302, 3.111], [0.763, 1.956, 0.812], [10.193, 7.448, 9.764], [8.61, 9.971, 6.746]], "Y": [[3.807, 3.892, 4.962], [4.798, 4.211, 9.977], [1.104, 6.466, 1.472], [1.401, 5.966, 7.721], [6.861, 5.806, 4.095]]}}, "run_times": ["melt and quench on the learned potential PET-MAD-S 1.6 (with VASP's single points, to correct its pressure), 6 runs (97 to 100 atoms): 2,785 to 4,744 s each on 4 vCPUs (AMD EPYC, Intel Xeon).", "r²SCAN+rVV10 relaxation in VASP, 6 runs (97 to 100 atoms): 370 to 1,322 s each on 16 vCPUs (AMD EPYC).", "r²SCAN response to a field in VASP, 4 runs (97 to 100 atoms): 1,595 to 1,890 s each on 16 vCPUs (AMD EPYC).", "r²SCAN response to a field in VASP (again, by damped steps, as the Born charges had missed their sum rule), 2 runs (97 to 100 atoms): 1,454 to 1,822 s each on 16 vCPUs (Intel Xeon).", "r²SCAN+rVV10 force constants in VASP, 4 runs (97 to 100 atoms): 502 to 1,000 s each on 16 vCPUs (AMD EPYC).", "r²SCAN+rVV10 elastic constants in VASP, 5 runs (97 to 100 atoms): 1,059 to 1,430 s each on 16 vCPUs (AMD EPYC).", "HSE06 levels in VASP, 4 runs (97 to 100 atoms): 213 to 255 s each on 16 vCPUs (AMD EPYC, Intel Xeon).", "r²SCAN optical spectrum in VASP, 4 runs (97 to 100 atoms): 455 to 691 s each on 16 vCPUs (AMD EPYC).", "r²SCAN+rVV10 elastic constants in VASP, with no result: 1,892 s on 16 vCPUs (AMD EPYC)."]}